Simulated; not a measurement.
{"property": "formation energy and charge levels of a defect in a 2D semiconductor or insulator", "host": "monolayer MoS₂ (2H)", "formula": "MoS2", "defect": "an adatom of Al", "symbol": "Al_ad", "series": ["Adatoms on monolayer MoS₂, with what is put in changing", "Monolayers with Al as an adatom, with the host changing", "Al_ad in monolayer MoS₂, with the biaxial strain changing"], "method": "Plane-wave PAW DFT in our DFT code, on a free-standing monolayer that repeats only in its plane, with no symmetry and no vibrations. r²SCAN+rVV10 made 83 rough relaxations in a cell of 48 sites at one k-point, from different sites, remade bonds, random moves and net spins, and from the lowest neutral shapes among 120 relaxations in the learned potential PET-MAD and in another. r²SCAN+rVV10 relaxed the lowest few at each charge in the main cell of 108 sites at Γ, and HSE06, which has no dispersion here, relaxed the lowest few of those, and each charge's shape at the next. r²SCAN+rVV10 also tried HSE06's lowest. rev-vdW-DF2 relaxed only r²SCAN+rVV10's lowest, or failing that HSE06's. Each of these three functionals has its own lattice, which is held. Forces were brought under 0.025 eV/Å. The charges from −2 to +2 were tried. The screened hybrid is a single point on HSE06's structure. It is r²SCAN with a share of exact exchange that follows the sheet's calculated screening, from 6% at short range to 100% at long range. Spin–orbit coupling is only in the values that name it, which are single points with any moment along the normal. Each listed charge's lowest state in the main cell was tested by our DFT code's search for lower electronic states. A charged cell is corrected to a lone defect by our own form of the dielectric-slab correction (after Komsa and others, Phys. Rev. X 4, 031044), with r²SCAN+rVV10's static polarisabilities and the far atoms' potentials.", "lab_check_and_known_error": "This kind missed its lab check for levels, sites and ionisation energies, and passed it for the type of doping. The levels were measured by tunnelling in Mo and W dichalcogenides on substrates, while these sheets are free, and are themselves uncertain by 0.1 to 0.35 eV. With spin–orbit shifts added, HSE06's one-electron levels missed 21 measured depths by 0.30 eV on average (14% of the gap, against a mark of 10%), mostly by being shallower, and ordered 87% of clearly different pairs rightly. Its charge transition levels missed 12 by 0.29 eV (15%), the screened hybrid's by 0.27 (14%), and both ordered only 55% rightly. HSE06 had the measured type of doping in 24 of 26 cases, and the site, shape or spin in 10 of 14, some of them measured on thicker crystals, and two hosts' ionisation energies missed by 3% on average. Before doubtful measurements were set aside those were 25 of 29, 10 of 15 and, for three hosts, 6%. No formation energy was checked against a measurement. In r²SCAN+rVV10, and mostly in Mo and W dichalcogenides, a cell about twice as large moved formation energies and levels by 0.02 eV on average (under 1% of the mean energy or gap), though a shallow carrier's can move by 0.2. In that functional VASP repeated 49 formation energies to 0.02 eV on average (0.7% of their mean size), and 99 levels to under 0.01 eV (0.3% of the gap). In 59 cases from across this kind, a search with three times the starts found an HSE06 state that was over 0.1 eV lower (4% of a typical gap) at 10 of 195 charges, by up to 0.85 eV, though at none in a Mo or W dichalcogenide.", "definitions": "A defect counts as named while its guests stay near their sites and no other atom leaves its own by most of a bond. Other defects of the same atoms, such as swaps, weren't searched in full. Charge transition levels are thermodynamic, between the lowest shapes and spins found at each charge, and include the weakly screened energy of charging a sheet in vacuum. Of the band gaps, only the screened hybrid's and G₀W₀'s have that energy too, so a level just beyond another method's edge (a negative depth) can be inside a free sheet's gap. The screened hybrid's depths can be a few tenths of an eV too large, as its gap is mostly wider than G₀W₀'s and lacks spin–orbit coupling. A substrate or a dielectric would narrow the gap, and make donors and acceptors shallower. A carrier spreads over the cell if its mean weight on the outer half of the atoms is over 60% of that on all. A charge that is only such a carrier isn't counted, and a method that doesn't hold a charge has no value for its levels. A defect that is positive at mid-gap acts as a donor, and one that is negative as an acceptor, while a neutral one may still be a deep trap. There two charges are given where a level lies within 0.1 eV, and a neutral defect's spread carrier counts as given up. The screening length is 2π times the in-plane polarisability. One-electron levels are Kohn–Sham eigenvalues above that method's valence band, aligned by the far atoms with no charge correction. They're among the ten bands on either side of the last filled one, less those that spread over the cell. Without spin or spin–orbit coupling each holds two electrons. HSE06's solid reservoirs have r²SCAN+rVV10's cells, which are scaled to its own minimum unless they hold layers, chains or molecules. In a limit that is rich in one of the host's elements, the monolayer sets the other's, and no further compound is considered. A method in which the monolayer is unstable against its elements has no such limits. Heights count from the bent sheet, and nearest atoms are in Å from the defect's middle, with z along the normal. Moments are Hirshfeld's. A small v is a vacancy.", "notes": ["In r²SCAN+rVV10 the level to the charge +2 lies well inside the valence band, and isn't listed.", "At the charge -1, r²SCAN+rVV10 didn't hold a further electron at the defect.", "At the charge -2, r²SCAN+rVV10 didn't hold a further electron at the defect."], "host_values": {"lattice_constants_Å": {"HSE06": [3.15], "r²SCAN+rVV10": [3.172], "rev-vdW-DF2": [3.17]}, "bonds_in_HSE06_Å": {"Mo–S": [2.39]}, "band_gap_eV": {"HSE06": 2.22, "screened hybrid": 2.75, "r²SCAN+rVV10": 1.77, "rev-vdW-DF2": 1.73, "r²SCAN+rVV10 with spin–orbit coupling": 1.73, "G₀W₀ from r²SCAN, on HSE06's structure": 2.49}, "valence_band_from_the_vacuum_eV": {"HSE06": -6.38, "screened hybrid": -6.66, "r²SCAN+rVV10": -6.16, "rev-vdW-DF2": -6.16, "r²SCAN+rVV10 with spin–orbit coupling": -6.12}, "static_screening_length_in_r²SCAN+rVV10_Å": 42.2, "formation_energy_eV_per_formula_unit": {"HSE06": -2.92, "r²SCAN+rVV10": -2.78, "rev-vdW-DF2": -2.68}}, "formation_energy_when_neutral_eV": {"caution": "Some of these results are doubtful; see the notes after them.", "from fcc Al": {"HSE06": 2.1, "r²SCAN+rVV10": 2.07, "rev-vdW-DF2": 1.75}, "notes_on_the_results": {"caution": ["The defect overlaps its images, so this value depends on the cell's size. In r²SCAN+rVV10 it moves by +0.19 eV from Γ to the zone's boundary. In r²SCAN+rVV10 and rev-vdW-DF2 a carrier spreads over the cell, unlike in HSE06."]}}, "energy_released_as_the_free_neutral_atom_joins_the_sheet_eV": {"HSE06": 1.33, "r²SCAN+rVV10": 1.67, "rev-vdW-DF2": 1.6}, "charge_with_the_Fermi_level_at_mid_gap": {"HSE06": "+1", "screened hybrid": "+1", "r²SCAN+rVV10": "+1", "rev-vdW-DF2": "+1"}, "charges_stable_within_the_gap": {"HSE06": [1, 0], "screened hybrid": [1, 0]}, "charge_transition_levels": [{"transition": "(+1/0)", "caution": "Some of these results are doubtful; see the notes after them.", "from_the_vacuum_eV": {"HSE06": -4.67, "screened hybrid": -4.69, "r²SCAN+rVV10": -4.83, "rev-vdW-DF2": -4.84, "r²SCAN+rVV10 with spin–orbit coupling": -4.83}, "above_the_valence_band_eV": {"HSE06": 1.7, "screened hybrid": 1.97, "r²SCAN+rVV10": 1.33, "rev-vdW-DF2": 1.32, "r²SCAN+rVV10 with spin–orbit coupling": 1.3}, "below_the_conduction_band_eV": {"HSE06": 0.52, "screened hybrid": 0.78, "r²SCAN+rVV10": 0.43, "rev-vdW-DF2": 0.41, "r²SCAN+rVV10 with spin–orbit coupling": 0.43}, "notes_on_the_results": {"caution": ["The defect overlaps its images, so this value depends on the cell's size. In r²SCAN+rVV10 it moves by +0.19 eV from Γ to the zone's boundary. In r²SCAN+rVV10, rev-vdW-DF2 and r²SCAN+rVV10 with spin–orbit coupling a carrier spreads over the cell, unlike in HSE06."]}}], "agreement_of_the_methods": "HSE06, r²SCAN+rVV10 and rev-vdW-DF2 agree on the sign of the formation energy from the elements, and span 0.35 eV, or 17% of the largest. HSE06, screened hybrid, r²SCAN+rVV10 and rev-vdW-DF2 agree on its charge at mid-gap. From the vacuum, the 4 functionals' (+1/0) levels span 0.17 eV, or 8% of HSE06's gap.", "states": [{"charge": 1, "method": "HSE06", "net_spin_μB": 0, "structure": "One Al lies 1.90 Å beyond the sheet's outer plane of atoms, in line with a site of Mo along the normal, with 3 S at 2.65 Å and 1 Mo at 3.42 Å.", "Bader_charges_e": ["Al +0.98"], "one_electron_levels_in_the_gap_eV": {"HSE06": [], "r²SCAN+rVV10 with spin–orbit coupling": []}, "charge_correction_eV": 0.87, "nearest_atoms": ["Al 0.00 0.00 3.49", "S 0.00 1.85 1.59", "S 1.60 -0.93 1.59", "S -1.61 -0.93 1.59", "Mo 0.00 0.00 0.06"], "next_states_found": [{"higher_by_eV": {"HSE06": 0.22}, "net_spin_μB": 0, "structure": "One Al lies 2.01 Å beyond the sheet's outer plane of atoms, in a hollow, with 3 S at 2.71 Å."}]}, {"charge": 0, "method": "HSE06", "net_spin_μB": 1, "structure": "One Al lies 1.82 Å beyond the sheet's outer plane of atoms, in line with a site of Mo along the normal, with 3 S at 2.60 Å and 1 Mo at 3.35 Å.", "largest_moments_μB": ["Mo 0.28", "Mo 0.08", "Mo 0.08", "Mo 0.08", "Mo 0.07", "Mo 0.07", "Mo 0.07"], "Bader_charges_e": ["Al +0.97"], "one_electron_levels_in_the_gap_eV": {"HSE06": ["1.91: up, filled, 80% on Mo, 19% on S"], "r²SCAN+rVV10 with spin–orbit coupling": []}, "nearest_atoms": ["Al 0.00 0.00 3.40", "S 0.00 1.86 1.58", "S 1.61 -0.93 1.58", "S -1.61 -0.93 1.58", "Mo 0.00 0.00 0.05"], "next_states_found": [{"higher_by_eV": {"HSE06": 0.23}, "net_spin_μB": 1, "structure": "One Al lies 1.91 Å beyond the sheet's outer plane of atoms, in a hollow, with 3 S at 2.62 (×2) and 2.71 Å."}]}], "lowest_neutral_shapes_of_the_search": [{"method": "r²SCAN+rVV10, roughly, in the small cell", "above_the_lowest_eV": 0.0, "net_spin_μB": 1, "structure": "One Al lies 1.76 Å beyond the sheet's outer plane of atoms, in line with a site of Mo along the normal, with 3 S at 2.56 Å and 1 Mo at 3.30 Å."}, {"method": "r²SCAN+rVV10, roughly, in the small cell", "above_the_lowest_eV": 0.21, "net_spin_μB": 1, "structure": "One Al lies 1.85 Å beyond the sheet's outer plane of atoms, in a hollow, with 3 S at 2.55 (×2) and 2.74 Å."}], "run_times": ["r²SCAN+rVV10 single point in our DFT code (48 atoms): 16 s on 4 vCPUs (AMD EPYC).", "r²SCAN+rVV10 rough relaxations of the search, up to eight in turn, in our DFT code, 14 runs (49 atoms): 137 to 6,531 s each on 4 vCPUs (AMD EPYC, Intel Xeon).", "relaxations with a learned potential, and not DFT (49 atoms): 7 s on one shared H100.", "relaxations with the learned potential PET-MAD, and not DFT (49 atoms): 106 s on 16 vCPUs (AMD EPYC).", "r²SCAN+rVV10 single point in our DFT code, 4 runs (108 to 109 atoms): 25 to 72 s each on 16 vCPUs (AMD EPYC).", "r²SCAN+rVV10 relaxation in our DFT code, 11 runs (109 atoms): 26 to 288 s each on 16 vCPUs (AMD EPYC, Intel Xeon).", "HSE06 single point in our DFT code (108 atoms): 13 s on one H200.", "HSE06 relaxation in our DFT code, 4 runs (109 atoms): 12 to 20 s each on one H200.", "HSE06 search for a lower electronic state in our DFT code, 2 runs (109 atoms): 35 to 43 s each on one H200.", "r²SCAN+rVV10 search for a lower electronic state in our DFT code, 2 runs (109 atoms): 177 to 365 s each on 16 vCPUs (AMD EPYC, Intel Xeon).", "screened hybrid single point in our DFT code (108 atoms): 22 s on one H200.", "screened hybrid single point with a search for a lower electronic state in our DFT code (109 atoms): 32 s on one H200.", "rev-vdW-DF2 single point in our DFT code (108 atoms): 21 s on 16 vCPUs (AMD EPYC).", "rev-vdW-DF2 relaxation with a search for a lower electronic state in our DFT code, 2 runs (109 atoms): 35 to 102 s each on 16 vCPUs (AMD EPYC).", "r²SCAN+rVV10 spin–orbit single point in our DFT code (108 atoms): 10 s on one H200.", "r²SCAN+rVV10 spin–orbit single point with a search for a lower electronic state in our DFT code, 2 runs (109 atoms): 18 to 41 s each on one H200.", "screened hybrid single point with a search for a lower electronic state in our DFT code (109 atoms): 94 s on one H100."]}